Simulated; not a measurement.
{"formula": "Zr2Pt9Bi", "space_group": "P4/mmm", "property": "electric field gradients and quadrupole couplings", "method": {"name": "r²SCAN", "program": "dft", "known_error": "These runs use's own PAW data, which differ from the ground state's."}, "notes": ["Spin–orbit coupling is left out, which can move the gradients at and beside Pt and Bi. In our tests it moved some heavy elements' by next to nothing, and Bi's in Bi₂Se₃ by over half.", "At Zr, Pt1, Pt2, Pt3 and Pt4, a coarser mesh of k-points may change the gradient by up to a quarter, or by 0.04 × 10²¹ V/m² where it is small."], "caution": "Some of these results are doubtful; see the notes after them.", "values": {"sites": {"Zr": {"Vzz_1e21_V_per_m2": -0.54, "asymmetry": 0.0, "isotope": "91Zr", "quadrupole_coupling_size_MHz": 2.28, "highest_NQR_line_MHz": 0.685}, "Pt1": {"Vzz_1e21_V_per_m2": -13.6, "asymmetry": 0.0}, "Pt2": {"Vzz_1e21_V_per_m2": -10.5, "asymmetry": 0.21}, "Pt3": {"Vzz_1e21_V_per_m2": -9.6, "asymmetry": 0.0}, "Pt4": {"Vzz_1e21_V_per_m2": -14.9, "asymmetry": 0.14}, "Bi": {"Vzz_1e21_V_per_m2": 18.3, "asymmetry": 0.0, "Vzz_axis": "along c", "isotope": "209Bi", "quadrupole_coupling_size_MHz": 186, "highest_NQR_line_MHz": 31.1}}}, "structure": {"cell": {"a": 4.052, "c": 12.256}, "sites": [["Zr", "2g", 0, 0, 0.3369], ["Pt", "1c", 0.5, 0.5, 0], ["Pt", "2e", 0, 0.5, 0.5], ["Pt", "2h", 0.5, 0.5, 0.3373], ["Pt", "4i", 0, 0.5, 0.1788], ["Bi", "1a", 0, 0, 0]], "relaxed_in": "r²SCAN", "starting_structure": "a calculated one from the Alexandria database"}, "ground_state": {"method": "r²SCAN", "program": "dft", "energy_above_hull_meV_per_atom": 70, "magnetic_order": "none"}, "notes_on_the_results": {"notes": ["The gradients are for atoms at rest. Vzz is the tensor's principal value of largest size. A coupling is the size of eQVzz/h, for the isotope's tabulated quadrupole moment Q (Stone, IAEA, INDC(NDS)-0833, 2021, and for Bi arXiv:2503.19488). A site's number counts its element's sites in the structure's order.", "At Bi, a coarser mesh of k-points changes the gradient by 6%.", "By Löwdin's projections in the DFT code, Bi's p orbital along the axis of Vzz holds 1.00 electrons, and the two across it 1.05 each on average. These counts move charge from anions to cations, so they compare only between sites with like neighbours, and to about 0.03 electron. In our tests an imbalance of under 0.2 electron followed the gradient poorly.", "The gradient at Pt1, Pt2, Pt3 and Pt4 is what is left of large parts that cancel.", "We haven't compared a gradient at Pt1, Pt2, Pt3 and Pt4 with measurement, so the known error doesn't cover it."]}, "run_times": {"this_property": ["r²SCAN single point with electric field gradients (12 atoms, 968 k-points): 45 s on 4 vCPUs (Intel Xeon).", "r²SCAN single point with electric field gradients on a coarser k-mesh as a check (12 atoms, 432 k-points): 20 s on 4 vCPUs (Intel Xeon).", "r²SCAN single point (12 atoms, 432 k-points): 45 s on 4 vCPUs (Intel Xeon).", "Together these used 7.3 vCPU-minutes."]}}